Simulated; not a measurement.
{"series": "Hf0.5Zr0.5O2 with 2n Sc on cation sites and n anion vacancies, in a cell of 32 formula units, as a (111) film at 0% strain", "what_changes": "the number n", "about": "These values are gathered from the members' own records, and the series may have further members that aren't given here. A pair of members is compared in the methods that have both. The methods disagree on it if two put it in opposite orders, each by more than any stated margin, and it's otherwise too close to tell if one is within that margin. Signs are counted likewise. A percentage is null where the mean size is within the margin. Agreement between methods doesn't show that they're right.", "quantities": [{"quantity": "the monoclinic (P2₁/c) phase's energy over that of the polar phase in the film's named orientation, in meV per formula unit", "methods_and_checks": ["DFT, from structures that the learned potential PET-MAD proposed. Each semilocal functional has its own relaxations, and any other method is a single point on those of r²SCAN+rVV10. A film is a bulk cell, strained from its own composition's stress-free polar phase. This phase takes its lowest orientation on that plane in r²SCAN+rVV10, while the polar one that it's set against isn't turned. The other methods mostly keep that orientation, which needn't be their lowest. The nearest checks against measurements follow, for r²SCAN+rVV10. The tetragonal phase's energy over the monoclinic's at 0 K, against the heats of that change in hot HfO2 and ZrO2: 28% too high on 2 values (mark 30%); the change is 98% off. This missed our marks. Whether the dopants with which one lab found a high remanent polarisation (Y, La, Sr, Ba, Nd, Sm and Er) favour polar over monoclinic HfO2, at 6.25%, more than those with a low one (Al, Ga, In, Mg, Co and Ni): 42 of 42 pairs go the right way. This met our marks. The order within either group wasn't tested. Which way HfO2's phases move with more Y, Sr, Ba, Mg or Ce, against experiment: 5 of 6 go the right way. This met our marks. The wrong one is Mg's."], "members": [{"member": "n = 0 (Hf16Zr16O64)", "note": "Its own record lists a doubt. The cell that is listed as the monoclinic phase is strongly distorted, and lies 31% of the way to the tetragonal phase.", "r²SCAN": 26.6, "PBEsol": 36.9, "LDA": 59.2, "HSE06": 13.2}, {"member": "n = 1 (Hf15Zr15Sc2O63)", "note": "Its own record lists a doubt. The cell that is listed as the monoclinic phase is strongly distorted, and lies 33% of the way to the tetragonal phase.", "r²SCAN": 25.0, "PBEsol": 34.3, "LDA": 54.2, "HSE06": 13.0}, {"member": "n = 2 (Hf14Zr14Sc4O62)", "r²SCAN": 75.4, "PBEsol": 69.9, "LDA": 83.1, "HSE06": 86.5}]}, {"quantity": "the tetragonal (P4₂/nmc) phase's energy over that of the polar phase in the film's named orientation, in meV per formula unit", "methods_and_checks": ["DFT, from structures that the learned potential PET-MAD proposed. Each semilocal functional has its own relaxations, and any other method is a single point on those of r²SCAN+rVV10. A film is a bulk cell, strained from its own composition's stress-free polar phase. This phase takes its lowest orientation on that plane in r²SCAN+rVV10, while the polar one that it's set against isn't turned. The other methods mostly keep that orientation, which needn't be their lowest. The nearest checks against measurements follow, for r²SCAN+rVV10. The tetragonal phase's energy over the monoclinic's at 0 K, against the heats of that change in hot HfO2 and ZrO2: 28% too high on 2 values (mark 30%); the change is 98% off. This missed our marks. Whether the dopants with which one lab found a high remanent polarisation (Y, La, Sr, Ba, Nd, Sm and Er) favour polar over monoclinic HfO2, at 6.25%, more than those with a low one (Al, Ga, In, Mg, Co and Ni): 42 of 42 pairs go the right way. This met our marks. The order within either group wasn't tested. Which way HfO2's phases move with more Y, Sr, Ba, Mg or Ce, against experiment: 5 of 6 go the right way. This met our marks. The wrong one is Mg's."], "members": [{"member": "n = 0 (Hf16Zr16O64)", "r²SCAN+rVV10": 54.5, "r²SCAN": 56.8, "PBEsol": 51.3, "LDA": 40.9, "HSE06": 54.7}, {"member": "n = 1 (Hf15Zr15Sc2O63)", "r²SCAN+rVV10": 34.4, "r²SCAN": 38.5, "PBEsol": 33.0, "LDA": 20.0, "HSE06": 37.5}, {"member": "n = 2 (Hf14Zr14Sc4O62)", "r²SCAN": 11.7, "PBEsol": 5.5, "LDA": -8.2, "HSE06": 10.0}]}, {"quantity": "the best-oriented polar phase's energy over that of the polar phase in the film's named orientation, in meV per formula unit", "methods_and_checks": ["DFT, from structures that the learned potential PET-MAD proposed. Each semilocal functional has its own relaxations, and any other method is a single point on those of r²SCAN+rVV10. A film is a bulk cell, strained from its own composition's stress-free polar phase. This phase takes its lowest orientation on that plane in r²SCAN+rVV10, while the polar one that it's set against isn't turned. The other methods mostly keep that orientation, which needn't be their lowest. The nearest checks against measurements follow, for r²SCAN+rVV10. The tetragonal phase's energy over the monoclinic's at 0 K, against the heats of that change in hot HfO2 and ZrO2: 28% too high on 2 values (mark 30%); the change is 98% off. This missed our marks. Whether the dopants with which one lab found a high remanent polarisation (Y, La, Sr, Ba, Nd, Sm and Er) favour polar over monoclinic HfO2, at 6.25%, more than those with a low one (Al, Ga, In, Mg, Co and Ni): 42 of 42 pairs go the right way. This met our marks. The order within either group wasn't tested. Which way HfO2's phases move with more Y, Sr, Ba, Mg or Ce, against experiment: 5 of 6 go the right way. This met our marks. The wrong one is Mg's."], "members": [{"member": "n = 0 (Hf16Zr16O64)", "r²SCAN+rVV10": 0.0, "r²SCAN": 0.0, "PBEsol": 0.0, "LDA": 0.0, "HSE06": 0.0}, {"member": "n = 1 (Hf15Zr15Sc2O63)", "r²SCAN+rVV10": -0.1, "r²SCAN": -0.1, "PBEsol": -0.2, "LDA": -0.2, "HSE06": -0.3}, {"member": "n = 2 (Hf14Zr14Sc4O62)", "r²SCAN+rVV10": 0.0, "r²SCAN": 0.0, "PBEsol": 0.0, "LDA": 0.0, "HSE06": 0.0}], "agreement": {"margin": 2.0, "all methods": {"on_each_member's_sign": {"agree": 0, "disagree": 0, "too_close_to_tell": 3}, "on_each_pair's_order": {"agree": 0, "disagree": 0, "too_close_to_tell": 3}}, "r²SCAN against r²SCAN+rVV10": {"on_each_member's_sign": {"agree": 0, "disagree": 0, "too_close_to_tell": 3}, "on_each_pair's_order": {"agree": 0, "disagree": 0, "too_close_to_tell": 3}, "mean_difference": 0.0, "mean_absolute_difference_as_percent_of_the_mean_size": null, "mean_absolute_difference_in_changes_between_members_as_percent_of_their_mean_size": null}, "PBEsol against r²SCAN+rVV10": {"on_each_member's_sign": {"agree": 0, "disagree": 0, "too_close_to_tell": 3}, "on_each_pair's_order": {"agree": 0, "disagree": 0, "too_close_to_tell": 3}, "mean_difference": -0.0333, "mean_absolute_difference_as_percent_of_the_mean_size": null, "mean_absolute_difference_in_changes_between_members_as_percent_of_their_mean_size": null}, "LDA against r²SCAN+rVV10": {"on_each_member's_sign": {"agree": 0, "disagree": 0, "too_close_to_tell": 3}, "on_each_pair's_order": {"agree": 0, "disagree": 0, "too_close_to_tell": 3}, "mean_difference": -0.0333, "mean_absolute_difference_as_percent_of_the_mean_size": null, "mean_absolute_difference_in_changes_between_members_as_percent_of_their_mean_size": null}, "HSE06 against r²SCAN+rVV10": {"on_each_member's_sign": {"agree": 0, "disagree": 0, "too_close_to_tell": 3}, "on_each_pair's_order": {"agree": 0, "disagree": 0, "too_close_to_tell": 3}, "mean_difference": -0.0667, "mean_absolute_difference_as_percent_of_the_mean_size": null, "mean_absolute_difference_in_changes_between_members_as_percent_of_their_mean_size": null}}}, {"quantity": "the polar phase's gap, in eV", "methods_and_checks": ["DFT, from structures that the learned potential PET-MAD proposed. Each semilocal functional has its own relaxations, and any other method is a single point on those of r²SCAN+rVV10. A film is a bulk cell, strained from its own composition's stress-free polar phase. The gap counts a defect's level. The nearest checks against measurements follow. The HSE06 gap, against a film of Hf0.5Zr0.5O2: 6% too high on 1 value (mark 10%). This met our marks."], "members": [{"member": "n = 0 (Hf16Zr16O64)", "r²SCAN+rVV10": 4.58, "r²SCAN": 4.58, "PBEsol": 4.03, "LDA": 4.06, "HSE06": 5.72}, {"member": "n = 1 (Hf15Zr15Sc2O63)", "r²SCAN+rVV10": 3.88, "r²SCAN": 3.95, "PBEsol": 3.49, "LDA": 3.45, "HSE06": 5.03}, {"member": "n = 2 (Hf14Zr14Sc4O62)", "r²SCAN+rVV10": 4.1, "r²SCAN": 4.11, "PBEsol": 3.64, "LDA": 3.68, "HSE06": 5.24}], "agreement": {"margin": 0.03, "all methods": {"on_each_member's_sign": {"agree": 3, "disagree": 0}, "on_each_pair's_order": {"agree": 3, "disagree": 0}}, "r²SCAN against r²SCAN+rVV10": {"on_each_member's_sign": {"agree": 3, "disagree": 0}, "on_each_pair's_order": {"agree": 3, "disagree": 0}, "mean_difference": 0.0267, "mean_absolute_difference_as_percent_of_the_mean_size": 0.6, "mean_absolute_difference_in_changes_between_members_as_percent_of_their_mean_size": 10.0}, "PBEsol against r²SCAN+rVV10": {"on_each_member's_sign": {"agree": 3, "disagree": 0}, "on_each_pair's_order": {"agree": 3, "disagree": 0}, "mean_difference": -0.467, "mean_absolute_difference_as_percent_of_the_mean_size": 11.1, "mean_absolute_difference_in_changes_between_members_as_percent_of_their_mean_size": 22.9}, "LDA against r²SCAN+rVV10": {"on_each_member's_sign": {"agree": 3, "disagree": 0}, "on_each_pair's_order": {"agree": 3, "disagree": 0}, "mean_difference": -0.457, "mean_absolute_difference_as_percent_of_the_mean_size": 10.9, "mean_absolute_difference_in_changes_between_members_as_percent_of_their_mean_size": 14.3}, "HSE06 against r²SCAN+rVV10": {"on_each_member's_sign": {"agree": 3, "disagree": 0}, "on_each_pair's_order": {"agree": 3, "disagree": 0}, "mean_difference": 1.14, "mean_absolute_difference_as_percent_of_the_mean_size": 27.3, "mean_absolute_difference_in_changes_between_members_as_percent_of_their_mean_size": 1.4}}}, {"quantity": "the barrier to uniform reversal by the tetragonal structure, in meV per formula unit", "methods_and_checks": ["DFT, from structures that the learned potential PET-MAD proposed. Each semilocal functional has its own relaxations, and any other method is a single point on those of r²SCAN+rVV10. A film is a bulk cell, strained from its own composition's stress-free polar phase. A barrier is its top over the starting state, so it leaves out the larger climb from any lower structure on the way. Barriers have no measured values. The nearest checks against measurements follow, for r²SCAN+rVV10. The steepest slope of a uniform reversal's energy against its polarisation, on the route where it's least, against the coercive fields along c of (111) HfO2 films with Ce, Y or Zr: 7.7 times as large on 5 values (mark 50%). This missed our marks. Films switch by nuclei and moving walls."], "members": [{"member": "n = 0 (Hf16Zr16O64)", "r²SCAN+rVV10": 62.6, "r²SCAN": 61.4, "PBEsol": 59.5, "LDA": 57.6, "HSE06": 60.0}, {"member": "n = 1 (Hf15Zr15Sc2O63)", "r²SCAN+rVV10": 48.3, "r²SCAN": 48.6, "PBEsol": 46.2, "LDA": 42.8, "HSE06": 46.8}, {"member": "n = 2 (Hf14Zr14Sc4O62)", "r²SCAN+rVV10": 26.4, "r²SCAN": 27.7, "PBEsol": 24.7, "LDA": 19.1, "HSE06": 26.1}], "agreement": {"margin": 2.0, "all methods": {"on_each_member's_sign": {"agree": 3, "disagree": 0}, "on_each_pair's_order": {"agree": 3, "disagree": 0}}, "r²SCAN against r²SCAN+rVV10": {"on_each_member's_sign": {"agree": 3, "disagree": 0}, "on_each_pair's_order": {"agree": 3, "disagree": 0}, "mean_difference": 0.133, "mean_absolute_difference_as_percent_of_the_mean_size": 2.0, "mean_absolute_difference_in_changes_between_members_as_percent_of_their_mean_size": 6.9}, "PBEsol against r²SCAN+rVV10": {"on_each_member's_sign": {"agree": 3, "disagree": 0}, "on_each_pair's_order": {"agree": 3, "disagree": 0}, "mean_difference": -2.3, "mean_absolute_difference_as_percent_of_the_mean_size": 5.0, "mean_absolute_difference_in_changes_between_members_as_percent_of_their_mean_size": 3.9}, "LDA against r²SCAN+rVV10": {"on_each_member's_sign": {"agree": 3, "disagree": 0}, "on_each_pair's_order": {"agree": 3, "disagree": 0}, "mean_difference": -5.93, "mean_absolute_difference_as_percent_of_the_mean_size": 13.0, "mean_absolute_difference_in_changes_between_members_as_percent_of_their_mean_size": 6.4}, "HSE06 against r²SCAN+rVV10": {"on_each_member's_sign": {"agree": 3, "disagree": 0}, "on_each_pair's_order": {"agree": 3, "disagree": 0}, "mean_difference": -1.47, "mean_absolute_difference_as_percent_of_the_mean_size": 3.2, "mean_absolute_difference_in_changes_between_members_as_percent_of_their_mean_size": 6.4}}}, {"quantity": "the barrier to uniform reversal across the cation planes, in meV per formula unit", "methods_and_checks": ["DFT, from structures that the learned potential PET-MAD proposed. Each semilocal functional has its own relaxations, and any other method is a single point on those of r²SCAN+rVV10. A film is a bulk cell, strained from its own composition's stress-free polar phase. A barrier is its top over the starting state, so it leaves out the larger climb from any lower structure on the way. Barriers have no measured values. The nearest checks against measurements follow, for r²SCAN+rVV10. The steepest slope of a uniform reversal's energy against its polarisation, on the route where it's least, against the coercive fields along c of (111) HfO2 films with Ce, Y or Zr: 7.7 times as large on 5 values (mark 50%). This missed our marks. Films switch by nuclei and moving walls."], "members": [{"member": "n = 0 (Hf16Zr16O64)", "r²SCAN+rVV10": 151.6, "r²SCAN": 164.3, "PBEsol": 155.5, "LDA": 154.0, "HSE06": 182.9}, {"member": "n = 1 (Hf15Zr15Sc2O63)", "r²SCAN+rVV10": 151.4, "r²SCAN": 161.1, "PBEsol": 152.0, "LDA": 152.0, "HSE06": 177.8}, {"member": "n = 2 (Hf14Zr14Sc4O62)", "r²SCAN+rVV10": 178.4, "r²SCAN": 184.6, "PBEsol": 174.9, "LDA": 180.6, "HSE06": 200.9}], "agreement": {"margin": 2.0, "all methods": {"on_each_member's_sign": {"agree": 3, "disagree": 0}, "on_each_pair's_order": {"agree": 2, "disagree": 0, "too_close_to_tell": 1}}, "r²SCAN against r²SCAN+rVV10": {"on_each_member's_sign": {"agree": 3, "disagree": 0}, "on_each_pair's_order": {"agree": 2, "disagree": 0, "too_close_to_tell": 1}, "mean_difference": 9.53, "mean_absolute_difference_as_percent_of_the_mean_size": 5.9, "mean_absolute_difference_in_changes_between_members_as_percent_of_their_mean_size": 24.1}, "PBEsol against r²SCAN+rVV10": {"on_each_member's_sign": {"agree": 3, "disagree": 0}, "on_each_pair's_order": {"agree": 2, "disagree": 0, "too_close_to_tell": 1}, "mean_difference": 0.333, "mean_absolute_difference_as_percent_of_the_mean_size": 1.7, "mean_absolute_difference_in_changes_between_members_as_percent_of_their_mean_size": 27.4}, "LDA against r²SCAN+rVV10": {"on_each_member's_sign": {"agree": 3, "disagree": 0}, "on_each_pair's_order": {"agree": 2, "disagree": 0, "too_close_to_tell": 1}, "mean_difference": 1.73, "mean_absolute_difference_as_percent_of_the_mean_size": 1.1, "mean_absolute_difference_in_changes_between_members_as_percent_of_their_mean_size": 6.7}, "HSE06 against r²SCAN+rVV10": {"on_each_member's_sign": {"agree": 3, "disagree": 0}, "on_each_pair's_order": {"agree": 2, "disagree": 0, "too_close_to_tell": 1}, "mean_difference": 26.7, "mean_absolute_difference_as_percent_of_the_mean_size": 16.7, "mean_absolute_difference_in_changes_between_members_as_percent_of_their_mean_size": 32.6}}}, {"quantity": "the barrier on the lowest free path found, in meV per formula unit", "methods_and_checks": ["DFT, from structures that the learned potential PET-MAD proposed. Each semilocal functional has its own relaxations, and any other method is a single point on those of r²SCAN+rVV10. A film is a bulk cell, strained from its own composition's stress-free polar phase. A barrier is its top over the starting state, so it leaves out the larger climb from any lower structure on the way. On a free path the rows of atoms needn't reverse in step, so its barrier depends on the cell's size. The main method is r²SCAN+rVV10. The other methods have only the saddle that is highest in the main one. Barriers have no measured values. The nearest checks against measurements follow, for r²SCAN+rVV10. The steepest slope of a uniform reversal's energy against its polarisation, on the route where it's least, against the coercive fields along c of (111) HfO2 films with Ce, Y or Zr: 7.7 times as large on 5 values (mark 50%). This missed our marks. Films switch by nuclei and moving walls."], "members": [{"member": "n = 0 (Hf16Zr16O64)", "r²SCAN+rVV10": 57.8, "r²SCAN": 62.1, "PBEsol": 57.2, "LDA": 57.0}, {"member": "n = 1 (Hf15Zr15Sc2O63)", "note": "Its rows are in step at its top.", "r²SCAN+rVV10": 45.0, "r²SCAN": 45.8, "PBEsol": 42.9, "LDA": 38.7, "HSE06": 43.9}, {"member": "n = 2 (Hf14Zr14Sc4O62)", "r²SCAN+rVV10": 21.7, "r²SCAN": 23.6, "PBEsol": 19.9, "LDA": 16.4, "HSE06": 21.8}]}, {"quantity": "the polarisation that reverses by the tetragonal structure, in μC/cm²", "methods_and_checks": ["DFT, from structures that the learned potential PET-MAD proposed. Each semilocal functional has its own relaxations, and any other method is a single point on those of r²SCAN+rVV10. A film is a bulk cell, strained from its own composition's stress-free polar phase. The nearest checks against measurements follow, for r²SCAN+rVV10. The polarisation by the tetragonal route, against spontaneous ones inferred from Y-doped HfO2 films: 12% off on 3 values (mark 20%). This met our marks. That polarisation, against √3 times the remanent one of (111) HfO2 films with Ce, Y or Zr: 2.1 times as large on 5 values (mark 20%); the changes are 46% off; 2 of 2 go the right way. This missed our marks. A remanent value counts only the part of a film that is polar and switches."], "members": [{"member": "n = 0 (Hf16Zr16O64)", "r²SCAN+rVV10": 53.8, "r²SCAN": 52.0, "PBEsol": 54.5, "LDA": 56.6}, {"member": "n = 1 (Hf15Zr15Sc2O63)", "r²SCAN+rVV10": 50.1, "r²SCAN": 48.4, "PBEsol": 50.7, "LDA": 52.6}, {"member": "n = 2 (Hf14Zr14Sc4O62)", "r²SCAN+rVV10": 41.6, "r²SCAN": 40.6, "PBEsol": 42.3, "LDA": 41.5}], "agreement": {"margin": 0.3, "all methods": {"on_each_member's_sign": {"agree": 3, "disagree": 0}, "on_each_pair's_order": {"agree": 3, "disagree": 0}}, "r²SCAN against r²SCAN+rVV10": {"on_each_member's_sign": {"agree": 3, "disagree": 0}, "on_each_pair's_order": {"agree": 3, "disagree": 0}, "mean_difference": -1.5, "mean_absolute_difference_as_percent_of_the_mean_size": 3.1, "mean_absolute_difference_in_changes_between_members_as_percent_of_their_mean_size": 6.6}, "PBEsol against r²SCAN+rVV10": {"on_each_member's_sign": {"agree": 3, "disagree": 0}, "on_each_pair's_order": {"agree": 3, "disagree": 0}, "mean_difference": 0.667, "mean_absolute_difference_as_percent_of_the_mean_size": 1.4, "mean_absolute_difference_in_changes_between_members_as_percent_of_their_mean_size": 0.8}, "LDA against r²SCAN+rVV10": {"on_each_member's_sign": {"agree": 3, "disagree": 0}, "on_each_pair's_order": {"agree": 3, "disagree": 0}, "mean_difference": 1.73, "mean_absolute_difference_as_percent_of_the_mean_size": 3.7, "mean_absolute_difference_in_changes_between_members_as_percent_of_their_mean_size": 23.8}}}, {"quantity": "the polarisation that reverses across the cation planes, in μC/cm²", "methods_and_checks": ["DFT, from structures that the learned potential PET-MAD proposed. Each semilocal functional has its own relaxations, and any other method is a single point on those of r²SCAN+rVV10. A film is a bulk cell, strained from its own composition's stress-free polar phase. The nearest checks against measurements follow, for r²SCAN+rVV10. The polarisation by the tetragonal route, against spontaneous ones inferred from Y-doped HfO2 films: 12% off on 3 values (mark 20%). This met our marks. That polarisation, against √3 times the remanent one of (111) HfO2 films with Ce, Y or Zr: 2.1 times as large on 5 values (mark 20%); the changes are 46% off; 2 of 2 go the right way. This missed our marks. A remanent value counts only the part of a film that is polar and switches."], "members": [{"member": "n = 0 (Hf16Zr16O64)", "r²SCAN+rVV10": 67.3, "r²SCAN": 68.5, "PBEsol": 66.9, "LDA": 66.8}, {"member": "n = 1 (Hf15Zr15Sc2O63)", "r²SCAN+rVV10": 66.8, "r²SCAN": 67.8, "PBEsol": 66.5, "LDA": 66.6}, {"member": "n = 2 (Hf14Zr14Sc4O62)", "r²SCAN+rVV10": 73.0, "r²SCAN": 73.3, "PBEsol": 72.6, "LDA": 75.6}], "agreement": {"margin": 0.3, "all methods": {"on_each_member's_sign": {"agree": 3, "disagree": 0}, "on_each_pair's_order": {"agree": 2, "disagree": 0, "too_close_to_tell": 1}}, "r²SCAN against r²SCAN+rVV10": {"on_each_member's_sign": {"agree": 3, "disagree": 0}, "on_each_pair's_order": {"agree": 3, "disagree": 0}, "mean_difference": 0.833, "mean_absolute_difference_as_percent_of_the_mean_size": 1.2, "mean_absolute_difference_in_changes_between_members_as_percent_of_their_mean_size": 14.5}, "PBEsol against r²SCAN+rVV10": {"on_each_member's_sign": {"agree": 3, "disagree": 0}, "on_each_pair's_order": {"agree": 3, "disagree": 0}, "mean_difference": -0.367, "mean_absolute_difference_as_percent_of_the_mean_size": 0.5, "mean_absolute_difference_in_changes_between_members_as_percent_of_their_mean_size": 1.6}, "LDA against r²SCAN+rVV10": {"on_each_member's_sign": {"agree": 3, "disagree": 0}, "on_each_pair's_order": {"agree": 2, "disagree": 0, "too_close_to_tell": 1}, "mean_difference": 0.633, "mean_absolute_difference_as_percent_of_the_mean_size": 1.6, "mean_absolute_difference_in_changes_between_members_as_percent_of_their_mean_size": 50.0}}}]}